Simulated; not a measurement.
{"formula": "CuSbS2", "space_group": "Pnma", "property": "relaxed structure and ground state", "method": {"name": "r²SCAN", "program": "ABINIT 10.8.3", "in_general": "The crystal is relaxed with density functional theory in ABINIT, a plane-wave PAW code, using r²SCAN, a meta-GGA functional, with spin. DFT starts from a learned potential's guess (PET-MAD or PET-OMat) where that lies near the starting structure, and from the starting structure too where the guess goes far. A few collinear magnetic orders are tried wherever a moment survives, and the relaxation keeps the starting symmetry unless such an order lowers it. All this is at 0 K, for perfectly ordered crystals, without zero-point energy, spin–orbit coupling, a Hubbard U or long-range dispersion forces. ABINIT's PAW files are the JTH set, which was made with PBE."}, "structure": {"cell": {"a": 6.087, "b": 3.795, "c": 14.568}, "sites": [["Cu", "4c", 0.2452, 0.25, 0.174], ["Sb", "4c", 0.2708, 0.25, 0.934], ["S", "4c", 0.1204, 0.25, 0.3221], ["S", "4c", 0.3787, 0.25, 0.6001]], "relaxed_in": "r²SCAN", "starting_structure": "a measured one from the Crystallography Open Database", "before_relaxation": {"space_group": "Pnma", "cell": {"a": 6.016, "b": 3.797, "c": 14.499}, "sites": [["Cu", "4c", 0.2463, 0.25, 0.1721], ["Sb", "4c", 0.2755, 0.25, 0.9364], ["S", "4c", 0.131, 0.25, 0.3213], ["S", "4c", 0.376, 0.25, 0.596]]}}, "values": {"volume_Å3_per_atom": 21.03, "density_g_per_cm3": 4.92, "formation_energy_eV_per_atom": -0.321, "band_gap_eV": 0.93, "least_direct_gap_eV": 0.96, "magnetic_order": "none"}, "measured": ["Measured at an unlisted temperature: a = 6.016 Å, b = 3.797 Å and c = 14.499 Å (Razmara et al., Mineralogical Magazine, 1997; COD 9009503). The relaxed volume is 1.6% larger. In the measured cell, the relaxed fractional coordinates put every atom within 0.07 Å of its measured place."], "notes_on_the_results": {"notes": ["Relaxed CuSbS₂: space group Pnma, 16 atoms in the primitive cell, 21.03 Å³ per atom, 4.92 g/cm³", "Neighbours: Cu has 4 S (1 at 2.28, 1 at 2.29 and 2 at 2.31 Å) [CuS₄ tetrahedron]. Sb has 5 S (1 at 2.44, 2 at 2.59 and 2 at 3.21 Å) [SbS₃ trigonal pyramid; 1 more S at 3.73 Å]. S1 has 2 Cu at 2.28 and 2.29 Å (111° apart) and 2 Sb at 2.59 Å. S2 has 2 Cu at 2.31 Å and 3 Sb (1 at 2.44 and 2 at 3.21 Å). The shortest Cu–Sb distance is 3.50 Å, Cu–Cu 3.76 Å and Sb–Sb 3.79 Å.", "The strongest bonds, judged by their lengths, form layers, and the shortest contact between those is Sb–S at 3.21 Å.", "Formation energy: −0.321 eV per atom, from fcc Cu (space group Fm-3m), rhombohedral Sb (space group R-3m) and orthorhombic S₈ (space group Fddd).", "Magnetism: no moments survive from a start with parallel spins.", "Band gap (r²SCAN): 0.93 eV, indirect, from Γ to a point near k = (0.14, 0, 0). At their nearest, the two edges' k-points lie 0.15 Å⁻¹ apart. The least direct gap is 0.96 eV, at a point near k = (0.14, 0, 0). Here k is in the reciprocal axes of the conventional cell."]}, "run_times": {"this_calculation": ["ABINIT, r²SCAN single point (16 atoms, 16 k-points, spin-polarised, light settings): 16 min on 16 vCPUs (AMD EPYC).", "The learned potential PET-OMat, finite-difference Hessian to precondition DFT's relaxation, 2 runs (16 atoms): 8 to 9 s each on 4 vCPUs.", "ABINIT, r²SCAN relaxation, 2 runs (16 atoms): 26 min (72 k-points, 3 steps) and 31 min (30 k-points, 5 steps) on 16 vCPUs.", "ABINIT, r²SCAN single point with band energies (16 atoms, 24 k-points, bands at 86 k-points): 14 min on 16 vCPUs (AMD EPYC).", "Together these used 23 vCPU-hours."]}}